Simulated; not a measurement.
{"material": "MnPdGe on ZnO(10-10)", "family": "contacts to zinc oxide and gallium oxide", "design": {"semiconductor": "ZnO", "face": "(10-10)", "contact": "MnPdGe"}, "method": "Our DFT code. The contact is strained by up to 7% to fit the semiconductor's face, in up to eight orientations. For each, the learned potential PET-MAD searches where the two crystals end and how their outer atoms lie. Cells are ranked by its interface energy plus its energy for straining 1 nm of the contact. The lowest four, of those within 0.4 J/m² of the lowest, are relaxed in r²SCAN with PAW at 480 eV. Each alternates semiconductor and contact, with no vacuum and two interfaces, which are searched separately. Unless the face is polar, its barrier is the mean of the two. The electrostatic potential in the semiconductor's middle places the bulk's HSE06 band edges against r²SCAN's Fermi level, and the result is the mean over the cells. A cell's k-mesh is shifted to leave out the zone's centre and its other high-symmetry points, so that r²SCAN's narrow gap holds the Fermi level back less. VASP supplied the edges' small steps from the k-mesh to the true extrema, and the valence edge's rise by spin–orbit coupling.", "check_against_measurements": {"summary": "This method failed its comparison with measurements on such contacts. Against published electron barriers of 28 contacts on ZnO and β-Ga₂O₃, it was 0.57 eV off (root mean square), and 0.28 eV too low on average. The difference between two contacts was 0.75 eV off, which is worse than the 0.25 eV of predicting none, as it makes barriers vary with the metal far more than measured ones do. Compounds and interface energies are unchecked. That comparison came before the search was made to favour stoichiometric faces, and a rerun of most of its cases was still worse than predicting none. The calculated gaps of ZnO and β-Ga₂O₃ are only 2.50 and 4.19 eV, against a measured 3.35 (as quoted in Allen's thesis, University of Canterbury, 2008) and 4.88 (as quoted by Mock et al., Physical Review B 96, 245205, 2017), so hole barriers are probably too low. So these values are this method's, and aren't known to be a real contact's.", "properties": {}}, "no_result": "1 of its 1 cells gave no result, as their electrons didn't reach self-consistency, their distances or energies were impossible, or their runs were lost.", "run_times": ["structure search with the learned potential PET-MAD (194 atoms): 964 s on 16 vCPUs (AMD EPYC)."]}